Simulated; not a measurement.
{"formula": "BaNiSb2", "space_group": "Cmcm", "property": "Bader charges", "method": {"name": "r²SCAN+rVV10, with Bader's analysis of the density", "program": "our DFT code", "known_error": "In our tests on over 100 crystals, our DFT code's and VASP's mean charges of an element differed by 0.01 e in the median, and by about 0.3 e at most, in perchlorates, where our DFT code's match a calculation with all the electrons."}, "notes": ["Sites are numbered by element in the order of the structure's list, and are given only where an element's atoms differ by 0.05 e or more.", "A Bader charge is not an oxidation state: in a salt it's usually smaller, and in an alloy it also counts how the atoms share the space.", "Our own script averages the atoms' charges, and gives any maximum of the density on a bond between two like atoms of a non-metal or metalloid to those atoms.", "Electrons between the atoms, as in an electride, count as an atom's unless the density has a maximum there.", "The values leave out spin–orbit coupling."], "values": {"mean_charges_e": {"Ba": 1.24, "Ni": -0.29, "Sb": -0.47}, "charges_of_unlike_sites_e": {"Sb1": -0.67, "Sb2": -0.28}, "mean_basin_volumes_Å3": {"Ba": 26.4, "Ni": 15.9, "Sb": 30.7}}, "structure": {"cell": {"a": 4.838, "b": 17.941, "c": 4.779}, "sites": [["Ba", "4c", 0, 0.1056, 0.25], ["Ni", "4c", 0, 0.3085, 0.25], ["Sb", "4c", 0, 0.4503, 0.25], ["Sb", "4c", 0, 0.7497, 0.25]], "relaxed_in": "r²SCAN+rVV10", "starting_structure": "a calculated one from the Alexandria database"}, "ground_state": {"method": "r²SCAN+rVV10", "program": "our DFT code", "energy_above_hull_meV_per_atom": 7, "magnetic_order": "none"}, "run_times": {"this_property": ["Our DFT code, r²SCAN+rVV10 single point with Bader charges (8 atoms, 448 k-points): 15 s on 16 vCPUs (AMD EPYC)."]}}